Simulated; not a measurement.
{"formula": "V3CAs", "space_group": "Cmcm", "property": "electric field gradients and quadrupole couplings", "method": {"name": "r²SCAN", "program": "dft", "known_error": "In our tests on 74 crystals, 83 quadrupole couplings of various elements lay typically 10% from the measured ones, and within 25% four times in five, though small ones can be far off."}, "notes": ["The gradients are for atoms at rest. Vzz is the tensor's principal value of largest size. A coupling is the size of eQVzz/h, for the isotope's tabulated quadrupole moment Q (Stone, IAEA, INDC(NDS)-0833, 2021). A site's number counts its element's sites in the structure's order."], "caution": "Some of these results are doubtful; see the notes after them.", "values": {"sites": {"V1": {"Vzz_1e21_V_per_m2": -11.7, "asymmetry": 0.37, "isotope": "51V", "quadrupole_coupling_size_MHz": 14.7, "highest_NQR_line_MHz": 3.1}, "V2": {"Vzz_1e21_V_per_m2": -1.29, "asymmetry": 0.98, "isotope": "51V", "quadrupole_coupling_size_MHz": 1.62, "highest_NQR_line_MHz": 0.312}, "C": {"Vzz_1e21_V_per_m2": -0.72, "asymmetry": 0.14}, "As": {"Vzz_1e21_V_per_m2": 2.06, "asymmetry": 0.28, "Vzz_axis": "along b", "isotope": "75As", "quadrupole_coupling_size_MHz": 15.5, "highest_NQR_line_MHz": 7.86}}}, "structure": {"cell": {"a": 3.131, "b": 10.025, "c": 7.634}, "sites": [["V", "4c", 0, 0.0453, 0.25], ["V", "8f", 0, 0.3732, 0.052], ["C", "4a", 0, 0, 0], ["As", "4c", 0, 0.7418, 0.25]], "relaxed_in": "r²SCAN", "starting_structure": "a measured one from the Crystallography Open Database"}, "ground_state": {"method": "r²SCAN", "program": "dft", "energy_above_hull_meV_per_atom": 23, "magnetic_order": "none"}, "notes_on_the_results": {"notes": ["By Löwdin's projections, As's p orbital along the axis of Vzz holds 1.28 electrons, and the two across it 1.30 each on average. These counts move charge from anions to cations, so they compare only between sites with like neighbours, and to about 0.03 electron. In our tests an imbalance of under 0.2 electron followed the gradient poorly.", "At V1, V2 and C, a coarser mesh of k-points may change the gradient by up to a quarter, or by 0.04 × 10²¹ V/m² where it is small.", "Where the asymmetry is near 1, Vzz's sign and axis say little."]}, "run_times": {"this_property": ["r²SCAN single point with electric field gradients, 2 runs (10 atoms): 19 s (1,600 k-points) and 33 s (3,456 k-points) on 16 vCPUs (Intel Xeon).", "r²SCAN single point (10 atoms, 800 k-points): 21 s on 4 vCPUs (AMD EPYC).", "Together these used 15 vCPU-minutes."]}}